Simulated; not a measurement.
{"formula": "Cs3Sb2I9", "space_group": "P-3m1", "property": "an insulator's quasiparticle gap, with spin–orbit coupling", "method": {"name": "G₀W₀ with spin–orbit coupling, starting from the crystal as relaxed in r²SCAN+rVV10", "program": "dft", "run_in": "G₀W₀ with spin–orbit coupling", "as_run": ["G₀W₀ from r²SCAN, by the DFT code, on the structure that r²SCAN+rVV10 relaxed in the DFT code, with the screening's full dependence on frequency and without phonons. Each band edge is then moved as spin–orbit coupling moves it in r²SCAN."], "by_quantity": ["band gap, least direct gap: G₀W₀ from r²SCAN, plus r²SCAN's shift by spin–orbit coupling"], "in_general": "One step of many-body perturbation theory corrects the band edges, usually r²SCAN's. With elements beyond Ni, each then moves as spin–orbit coupling moves it in r²SCAN. Excitons and phonons are left out. On 23 heavy-atom crystals it missed measured gaps by 0.2 eV on average and 0.9 at worst, mostly too wide. Beyond those, CsF's was 0.8 too narrow. Copper's filled d levels make gaps about 1 eV too narrow, probably partly because our basis is incomplete. The DFT code calculates the quasiparticle levels, and r²SCAN's with and without the coupling. Our own scripts extrapolate the first in plane waves and k-points, interpolate them onto the crystal's denser bands, and add the coupling's effect.", "caveats": ["No parameter was fitted to measurement, but r²SCAN is G₀W₀'s usual start here because it came nearest to measured gaps in tests, which may have included this crystal."]}, "notes": ["G₀W₀ from r²SCAN, by the DFT code, on the structure that r²SCAN+rVV10 relaxed in the DFT code, with the screening's full dependence on frequency and without phonons. Each band edge is then moved as spin–orbit coupling moves it in r²SCAN."], "caution": "Some of these results are doubtful; see the notes after them.", "values": {"band_gap_by_G₀W₀_plus_r²SCAN's_shift_by_spin–orbit_coupling_in_eV": 2.24, "least_direct_gap_by_G₀W₀_plus_r²SCAN's_shift_by_spin–orbit_coupling_in_eV": 2.26, "excess_of_the_least_direct_gap_over_the_band_gap_by_G₀W₀_plus_r²SCAN's_shift_by_spin–orbit_coupling_in_eV": 0.02}, "structure": {"cell": {"a": 8.39, "c": 10.364}, "sites": [["Cs", "1a", 0, 0, 0], ["Cs", "2d", "1/3", "2/3", 0.3294], ["Sb", "2d", "1/3", "2/3", 0.8105], ["I", "3e", 0.5, 0, 0], ["I", "6i", 0.1656, 0.8344, 0.6614]], "relaxed_in": "r²SCAN+rVV10", "starting_structure": "a measured one from the Crystallography Open Database"}, "notes_on_the_results": {"notes": ["Band gap in G₀W₀, with spin–orbit coupling: 2.24 eV, indirect, from a point near k = (0.1, 0.08, 0) to Γ. At their nearest, the two edges' k-points lie 0.14 Å⁻¹ apart. The least direct gap is 2.26 eV, at Γ. Here k is in the reciprocal axes of the conventional cell. Without the coupling the band gap is 2.38 eV. The steps and the error that follow are of that gap.", "In r²SCAN without rVV10, G₀W₀'s two edge states lie 1.55 eV apart. With bare exact exchange in place of r²SCAN's exchange and correlation they would lie 6.0 eV apart, so screening takes back 3.6 eV. The quasiparticles' weights Z are 0.76 at the top and 0.78 at the bottom.", "Convergence: 9 k-points, with the screening and the empty bands cut off at 100 eV, give an unconverged 2.28 eV. Extrapolating the mesh, from 4 and 9 points, changes that by +0.01 eV. Extrapolating the basis, by runs with harder PAW files and cutoffs of up to 260 eV on a coarser mesh, and by a remainder that is fitted to higher cutoffs in small cells, changes it by +0.09 eV. An edge lies between the mesh's points, where the correction is interpolated. The numerical error is about ±0.06 eV, mostly from the basis."], "on_the_method": {"caveats": ["An edge lies between the mesh's points, where the correction is interpolated. The numerical error is about ±0.06 eV, mostly from the basis."], "uncertainty_of_the_calculation": {"band gap": "0.06 eV"}}}, "run_times": {"this_calculation": ["G₀W₀@r²SCAN quasiparticle energies with their ground state, 3 runs (14 atoms): from 21 s (1 k-point, 1,540 bands, 100 eV screening cutoff) to 72 s (1 k-point, 1,655 bands, 105 eV screening cutoff) on 4 vCPUs (AMD EPYC), summing to 2.2 min.", "G₀W₀@r²SCAN quasiparticle energies with their ground state, 2 runs (14 atoms): 26 s (9 k-points, 1,540 bands, 100 eV screening cutoff) and 61 s (1 k-point, 3,152 bands, 165 eV screening cutoff) on 16 vCPUs.", "G₀W₀@r²SCAN quasiparticle energies with their ground state (14 atoms, 1 k-point, 6,126 bands, 260 eV screening cutoff): 66 s on 60 vCPUs (AMD EPYC).", "r²SCAN+rVV10 single point with band energies, 2 runs (14 atoms, 18 k-points, bands at 2 k-points): 11 to 29 s each on 4 vCPUs.", "r²SCAN single point, 2 runs (14 atoms): 10 s (18 k-points) and 1.7 min (100 k-points) on 4 vCPUs.", "r²SCAN single point with band energies (14 atoms, 18 k-points, bands at 35 k-points): 10 s on 16 vCPUs (AMD EPYC).", "r²SCAN single point with band energies, 3 runs (14 atoms, 18 k-points): from 44 s (bands at 3 k-points) to 1.8 min (bands at 23 k-points) on 4 vCPUs (Intel Xeon), summing to 4.1 min.", "r²SCAN+SOC single point with band energies (14 atoms, 18 k-points, with a search for the band edges over many further k-points): 42 s on 16 vCPUs (Intel Xeon).", "Together these used 2.3 vCPU-hours."]}}